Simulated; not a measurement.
{"film": "amorphous InGaZnO₄ (cooled at 3 K/ps)", "defect": "one added H", "method": "Plane-wave PAW DFT in VASP 6.6.1, with the potentials In_d, Ga_d_GW, Zn, O and H, at 450 eV, in a periodic amorphous cell of about 72 metal atoms, made self-consistent at the one k-point (¼, ¼, ¼). Each run begins with a rough one in PBEsol, which in a charged cell gives a BRMIX warning, as it starts from neutral atoms. Every run is a single point at a structure that r²SCAN relaxed in our DFT code, in a cell that a learned potential had quenched. A defect's structure is a minimum from a search about one site. It needn't be the lowest there, nor its charge the stable one. The cell has one defect for about 100 O, and a uniform background cancels any charge. Its O are matched to the perfect film's by the least movement, which also names any vacant site, and a distance from the defect is from the nearest of that site and its H. r²SCAN and LAK are meta-GGAs, and HSE06 is a screened hybrid. A shift is a core electron's binding energy, as XPS sees it, less its element's mean in the perfect cell. An initial-state shift has no hole, and is that of the depth of r²SCAN's 1s level, for the metals too. A shift with the hole comes from the cost in total energy of taking an electron from one atom's O 1s, In 3d, Ga 2p or Zn 2p shell and out of the cell, while the valence electrons relax, without spin, and the atoms and the other core electrons are held. That cost less the 1s level's depth is set against its mean over eight O, or two atoms of that metal, drawn at random from the perfect cell, and the difference is added to the initial-state shift. A defect's cell is aligned with the perfect one on the levels of the half of the atoms that lie furthest from the defect. The atoms described are any hydroxyl's O, the nearest metal to any H on metal and, where electrons are trapped, the nearby metal or pair of metals whose spheres gain most s electrons in r²SCAN. Beside an H, those must also match the metals that hold the electrons in our DFT code. If that leaves no O or no metal, the most changed one is added, which is that within 4 Å whose 1s level the defect moves most, up or down. In, Ga and Zn count as bonded to O within 2.65, 2.35 and 2.5 Å, and to H within 2.45, 2.2 and 2.25, and H to O within 1.3. Sites with no such form, which can be most of them, give no value. Two sites that lead to one form count once, and a quantity is over those that have it in all its methods.", "film's_making": "The film is modelled by 8 cubic, periodic and stoichiometric cells of 168 atoms, with no surface and no hydrogen of their own. A learned potential cooled each from a melt, at 3 K/ps from 1,900 to 700 K, at no pressure. r²SCAN relaxed the cells to zero pressure, though a cube keeps a shear stress of about 1 GPa, and aged them: it put a vacancy (neutral, and +2) or a proton at each O, or a hydride beside each metal atom, relaxed, undid that and relaxed again, and kept any form that was over 0.04 eV lower with no O–O or metal–metal bond. A wider search can still find lower ones. A sputtered or ALD film isn't made so, and its structure may differ.", "known_errors": "An initial-state shift can have the wrong sign beside a defect: in our first 450 or so defects, r²SCAN's hole added 0.4 to 1.0 eV at a hydroxyl, and took 0.3 to 1.0 eV from a metal with trapped electrons, 0.2 ± 0.1 from a hydride's metal and 0.1 ± 0.2 from an O beside a vacancy. Beside a charged defect that was alone, with no free carriers, the shifts would be roughly 0.2 eV higher for each positive charge and lower for each negative one, which can be 100% of them, and that isn't added. The few drawn atoms leave the zero of the shifts with a hole unsure by about 0.04 eV, or 8% of a shift of 0.5 eV. In five defects' cells, a cutoff of 600 eV or four k-points moved r²SCAN's shifts by at most 0.01 eV, or 2% of their mean size. Between gases, such shifts were within about 5% of those of PySCF with all electrons, though each metal had only two or three gases. No larger cell was tried, and no second code has repeated a film.", "lab_check": "Against hydroxyls' measured O 1s shifts in eight crystalline hydroxides and oxyhydroxides, r²SCAN's were 14% (0.16 eV) off on average, mostly too small, which passes our bar of 25%. LAK's and HSE06's were 12% off. In amorphous InGaZnO₄, ZnGa₂O₄ and ZnAl₂O₄, seven separations of O 1s from a metal's line, less the same in that metal's own oxide, were 92% (0.23 eV) off in r²SCAN, which misses that bar, though the sources themselves scatter by 0.1 to 0.3 eV. The shifts of metal–metal bonds in GaSe and InSe had the right sign and were 33% too small, but are too few for a test. No shift at a vacancy or a hydride was checked.", "summary_of": "XPS shifts", "density_g/cm³": 5.88, "cells": 8, "the Ga 2p shift of a metal with a share of the trapped electrons at charge −1 (with two electrons trapped on metals), with the hole, in eV": {"values": 11, "how_many_of_those_are_of_a_form_that": {"is shallow in r²SCAN, and may ionise in a larger cell": 3, "leaves a lasting rearrangement of the film": 8, "is of a sort that in HSE06 is almost never as stable as charge +1, except in Ga-rich films with no In": 11, "lies over another that a wider search found at its site": 1}, "mean": {"r²SCAN": -0.45, "LAK": -0.49, "HSE06": -0.49}, "standard_deviation": {"r²SCAN": 0.28, "LAK": 0.3, "HSE06": 0.31}, "most": {"r²SCAN": -0.07, "HSE06": -0.1}}, "the Ga 2p shift of the most changed metal within 4 Å at charge +1, with the hole, in eV": {"values": 8, "how_many_of_those_are_of_a_form_that": {"leaves a lasting rearrangement of the film": 2, "lies over another that a wider search found at its site": 1}, "mean": {"r²SCAN": 0.02, "LAK": 0.03, "HSE06": 0.04}, "standard_deviation": {"r²SCAN": 0.33, "LAK": 0.31, "HSE06": 0.34}, "least": {"r²SCAN": -0.57, "LAK": -0.55, "HSE06": -0.58}, "most": {"r²SCAN": 0.49, "LAK": 0.49, "HSE06": 0.53}}, "the Ga 2p shift of the nearest metal to an H on metal at charge −1, with the hole, in eV": {"values": 7, "how_many_of_those_are_of_a_form_that": {"is of a sort that usually isn't the lowest at this charge": 7, "leaves a lasting rearrangement of the film": 2}, "mean": {"r²SCAN": -0.24, "LAK": -0.24, "HSE06": -0.25}, "least": {"r²SCAN": -0.42, "LAK": -0.42, "HSE06": -0.44}, "most": {"r²SCAN": -0.09, "LAK": -0.09}}, "the In 3d shift of a metal with a share of the trapped electrons at charge −1 (with two electrons trapped on metals), with the hole, in eV": {"values": 33, "how_many_of_those_are_of_a_form_that": {"leaves a lasting rearrangement of the film": 19, "is of a sort that in HSE06 is almost never as stable as charge +1, except in Ga-rich films with no In": 33, "is shallow in r²SCAN, and may ionise in a larger cell": 17, "lies over another that a wider search found at its site": 7, "relaxes to another structure in HSE06": 1}, "mean": {"r²SCAN": -0.5, "LAK": -0.5, "HSE06": -0.58}, "standard_deviation": {"r²SCAN": 0.31, "LAK": 0.32, "HSE06": 0.36}, "least": {"r²SCAN": -1.22, "LAK": -1.26, "HSE06": -1.46}, "most": {"r²SCAN": -0.05, "LAK": -0.02, "HSE06": -0.08}, "mean_by_the_atom's_neighbours,_or_for_a_hydroxyl's_H_by_its_O's": {"3 O (8 values)": {"r²SCAN": -0.58, "LAK": -0.56, "HSE06": -0.66}, "4 O (18 values)": {"r²SCAN": -0.43, "LAK": -0.43, "HSE06": -0.5}, "5 O (7 values)": {"r²SCAN": -0.59, "LAK": -0.61, "HSE06": -0.71}}}, "the In 3d shift of the most changed metal within 4 Å at charge +1, with the hole, in eV": {"values": 18, "how_many_of_those_are_of_a_form_that": {"leaves a lasting rearrangement of the film": 4, "lies over another that a wider search found at its site": 4}, "mean": {"r²SCAN": 0.2, "LAK": 0.21, "HSE06": 0.2}, "standard_deviation": {"r²SCAN": 0.23, "LAK": 0.24, "HSE06": 0.25}, "least": {"r²SCAN": -0.16, "HSE06": -0.19}, "most": {"r²SCAN": 0.62, "LAK": 0.63, "HSE06": 0.69}, "mean_by_the_atom's_neighbours,_or_for_a_hydroxyl's_H_by_its_O's": {"5 O (9 values)": {"r²SCAN": 0.3, "LAK": 0.31, "HSE06": 0.32}, "6 O (9 values)": {"r²SCAN": 0.1, "LAK": 0.11, "HSE06": 0.08}}}, "the In 3d shift of the nearest metal to an H on metal at charge −1, with the hole, in eV": {"values": 8, "how_many_of_those_are_of_a_form_that": {"leaves a lasting rearrangement of the film": 7, "is of a sort that usually isn't the lowest at this charge": 8}, "mean": {"HSE06": -0.13}, "standard_deviation": {"r²SCAN": 0.3, "LAK": 0.3, "HSE06": 0.32}, "least": {"r²SCAN": -0.35, "LAK": -0.38, "HSE06": -0.37}, "most": {"r²SCAN": 0.55, "LAK": 0.54, "HSE06": 0.57}, "mean_by_the_atom's_neighbours,_or_for_a_hydroxyl's_H_by_its_O's": {"4 O and 1 H (3 values)": {"r²SCAN": -0.21, "LAK": -0.21, "HSE06": -0.23}, "5 O and 1 H (4 values)": {"r²SCAN": -0.22, "LAK": -0.21, "HSE06": -0.24}}}, "the O 1s shift of a hydroxyl's O at charge +1, with the hole, in eV": {"values": 33, "how_many_of_those_are_of_a_form_that": {"leaves a lasting rearrangement of the film": 12, "lies over another that a wider search found at its site": 5}, "mean": {"r²SCAN": 1.26, "LAK": 1.39, "HSE06": 1.27}, "standard_deviation": {"r²SCAN": 0.3, "LAK": 0.3, "HSE06": 0.31}, "least": {"r²SCAN": 0.74, "LAK": 0.85, "HSE06": 0.75}, "most": {"r²SCAN": 1.81, "LAK": 1.93, "HSE06": 1.85}, "mean_by_the_atom's_neighbours,_or_for_a_hydroxyl's_H_by_its_O's": {"In2 (3 values)": {"r²SCAN": 1.1, "LAK": 1.26, "HSE06": 1.12}, "In2Zn (5 values)": {"r²SCAN": 1.53, "LAK": 1.67, "HSE06": 1.55}, "InGa (4 values)": {"r²SCAN": 1.07, "HSE06": 1.08}, "InGaZn (3 values)": {"r²SCAN": 1.15, "LAK": 1.27, "HSE06": 1.15}, "InZn (3 values)": {"r²SCAN": 0.98, "LAK": 1.12, "HSE06": 0.98}, "InZn2 (4 values)": {"r²SCAN": 1.3, "LAK": 1.41, "HSE06": 1.31}}}, "the O 1s shift of a hydroxyl's O at charge −1 (with two electrons trapped on metals), with the hole, in eV": {"values": 33, "how_many_of_those_are_of_a_form_that": {"leaves a lasting rearrangement of the film": 20, "is of a sort that in HSE06 is almost never as stable as charge +1, except in Ga-rich films with no In": 33, "is shallow in r²SCAN, and may ionise in a larger cell": 16, "lies over another that a wider search found at its site": 7, "relaxes to another structure in HSE06": 1}, "mean": {"r²SCAN": 1.07, "HSE06": 1.05}, "standard_deviation": {"r²SCAN": 0.55, "LAK": 0.56, "HSE06": 0.57}, "least": {"r²SCAN": 0.02, "LAK": 0.09, "HSE06": -0.07}, "most": {"r²SCAN": 2.14, "LAK": 2.28, "HSE06": 2.19}, "mean_by_the_atom's_neighbours,_or_for_a_hydroxyl's_H_by_its_O's": {"GaZn (4 values)": {"r²SCAN": 1.23, "LAK": 1.35, "HSE06": 1.23}, "In2Zn (4 values)": {"r²SCAN": 1.38, "LAK": 1.51, "HSE06": 1.39}, "InGa (4 values)": {"r²SCAN": 0.91, "LAK": 1.04, "HSE06": 0.89}, "InZn (4 values)": {"r²SCAN": 0.31, "LAK": 0.41, "HSE06": 0.26}, "InZn2 (3 values)": {"r²SCAN": 0.75, "LAK": 0.83, "HSE06": 0.71}}}, "the O 1s shift of the most changed O within 4 Å at charge −1, with the hole, in eV": {"values": 31, "how_many_of_those_are_of_a_form_that": {"is of a sort that usually isn't the lowest at this charge": 31, "leaves a lasting rearrangement of the film": 17}, "mean": {"r²SCAN": -0.3, "LAK": -0.31, "HSE06": -0.32}, "standard_deviation": {"r²SCAN": 0.4, "LAK": 0.41, "HSE06": 0.41}, "least": {"r²SCAN": -1.11, "LAK": -1.16, "HSE06": -1.16}, "most": {"r²SCAN": 0.75, "LAK": 0.75, "HSE06": 0.77}, "mean_by_the_atom's_neighbours,_or_for_a_hydroxyl's_H_by_its_O's": {"Ga2Zn (3 values)": {"r²SCAN": -0.15, "LAK": -0.15, "HSE06": -0.15}, "In2GaZn (5 values)": {"r²SCAN": -0.11, "LAK": -0.11, "HSE06": -0.11}, "InGa2 (5 values)": {"r²SCAN": -0.27, "LAK": -0.26, "HSE06": -0.27}, "InGaZn (3 values)": {"r²SCAN": -0.42, "LAK": -0.42, "HSE06": -0.43}, "InGaZn2 (3 values)": {"r²SCAN": -0.03, "LAK": -0.05, "HSE06": -0.04}}}, "the Zn 2p shift of a metal with a share of the trapped electrons at charge −1 (with two electrons trapped on metals), with the hole, in eV": {"values": 6, "how_many_of_those_are_of_a_form_that": {"leaves a lasting rearrangement of the film": 4, "is of a sort that in HSE06 is almost never as stable as charge +1, except in Ga-rich films with no In": 6, "is shallow in r²SCAN, and may ionise in a larger cell": 2, "lies over another that a wider search found at its site": 1}, "mean": {"r²SCAN": -0.03, "LAK": -0.09, "HSE06": -0.1}, "standard_deviation": {"r²SCAN": 0.14, "LAK": 0.14, "HSE06": 0.15}, "least": {"r²SCAN": -0.2, "LAK": -0.25, "HSE06": -0.28}, "most": {"LAK": 0.06, "HSE06": 0.07}}, "the Zn 2p shift of the most changed metal within 4 Å at charge +1, with the hole, in eV": {"values": 7, "how_many_of_those_are_of_a_form_that": {"leaves a lasting rearrangement of the film": 6}, "mean": {"r²SCAN": 0.21, "LAK": 0.2, "HSE06": 0.22}, "standard_deviation": {"r²SCAN": 0.34, "LAK": 0.35, "HSE06": 0.36}, "least": {"r²SCAN": -0.19, "LAK": -0.2, "HSE06": -0.21}, "most": {"r²SCAN": 0.7, "LAK": 0.72, "HSE06": 0.73}}, "the Zn 2p shift of the nearest metal to an H on metal at charge −1, with the hole, in eV": {"values": 16, "how_many_of_those_are_of_a_form_that": {"leaves a lasting rearrangement of the film": 8, "is of a sort that usually isn't the lowest at this charge": 16}, "mean": {"r²SCAN": -0.02, "LAK": -0.05, "HSE06": -0.05}, "standard_deviation": {"r²SCAN": 0.22, "LAK": 0.23, "HSE06": 0.23}, "least": {"r²SCAN": -0.55, "LAK": -0.54, "HSE06": -0.6}, "most": {"r²SCAN": 0.35, "LAK": 0.37, "HSE06": 0.32}, "mean_by_the_atom's_neighbours,_or_for_a_hydroxyl's_H_by_its_O's": {"3 O and 1 H (10 values)": {"r²SCAN": -0.01, "LAK": -0.05, "HSE06": -0.04}, "4 O and 1 H (6 values)": {"r²SCAN": -0.03, "LAK": -0.04, "HSE06": -0.06}}}, "the change from the perfect film in the mean initial-state shift of the O other than a hydroxyl's within 4 Å of the defect at charge +1, in eV": {"values": 33, "how_many_of_those_are_of_a_form_that": {"leaves a lasting rearrangement of the film": 12, "lies over another that a wider search found at its site": 5}, "mean": {"r²SCAN": 0.07}, "standard_deviation": {"r²SCAN": 0.07}, "least": {"r²SCAN": -0.07}, "most": {"r²SCAN": 0.21}}, "the change from the perfect film in the mean initial-state shift of the O other than a hydroxyl's within 4 Å of the defect at charge −1 (with two electrons trapped on metals), in eV": {"values": 33, "how_many_of_those_are_of_a_form_that": {"leaves a lasting rearrangement of the film": 20, "is of a sort that in HSE06 is almost never as stable as charge +1, except in Ga-rich films with no In": 33, "is shallow in r²SCAN, and may ionise in a larger cell": 16, "lies over another that a wider search found at its site": 7, "relaxes to another structure in HSE06": 1}, "mean": {"r²SCAN": -0.03}, "standard_deviation": {"r²SCAN": 0.13}, "least": {"r²SCAN": -0.32}, "most": {"r²SCAN": 0.28}}, "the change from the perfect film in the mean initial-state shift of the O within 4 Å of the defect at charge −1, in eV": {"values": 31, "how_many_of_those_are_of_a_form_that": {"is of a sort that usually isn't the lowest at this charge": 31, "leaves a lasting rearrangement of the film": 17}, "mean": {"r²SCAN": -0.09}, "standard_deviation": {"r²SCAN": 0.1}, "least": {"r²SCAN": -0.27}, "most": {"r²SCAN": 0.15}}, "the change from the perfect film in the number of the cell's O other than a hydroxyl's with an initial-state shift of over +0.8 eV at charge +1": {"values": 33, "how_many_of_those_are_of_a_form_that": {"leaves a lasting rearrangement of the film": 12, "lies over another that a wider search found at its site": 5}, "mean": {"r²SCAN": 0.27}, "standard_deviation": {"r²SCAN": 1.1}, "least": {"r²SCAN": -2.0}, "most": {"r²SCAN": 3.0}}, "the change from the perfect film in the number of the cell's O other than a hydroxyl's with an initial-state shift of over +0.8 eV at charge −1 (with two electrons trapped on metals)": {"values": 33, "how_many_of_those_are_of_a_form_that": {"leaves a lasting rearrangement of the film": 20, "is of a sort that in HSE06 is almost never as stable as charge +1, except in Ga-rich films with no In": 33, "is shallow in r²SCAN, and may ionise in a larger cell": 16, "lies over another that a wider search found at its site": 7, "relaxes to another structure in HSE06": 1}, "mean": {"r²SCAN": -0.18}, "standard_deviation": {"r²SCAN": 1.16}, "least": {"r²SCAN": -3.0}, "most": {"r²SCAN": 2.0}}, "the change from the perfect film in the number of the cell's O with an initial-state shift of over +0.8 eV at charge −1": {"values": 31, "how_many_of_those_are_of_a_form_that": {"is of a sort that usually isn't the lowest at this charge": 31, "leaves a lasting rearrangement of the film": 17}, "mean": {"r²SCAN": -0.32}, "standard_deviation": {"r²SCAN": 1.08}, "least": {"r²SCAN": -3.0}, "most": {"r²SCAN": 2.0}}}